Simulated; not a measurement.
{"formula": "Ca2ScRh4Sb3", "space_group": "P-4m2", "property": "electric field gradients and quadrupole couplings", "method": {"name": "r²SCAN", "program": "dft", "known_error": "In our tests on 74 crystals, 83 quadrupole couplings of various elements lay typically 10% from the measured ones, and within 25% four times in five, though small ones can be far off."}, "notes": ["The gradients are for atoms at rest. Vzz is the tensor's principal value of largest size. A coupling is the size of eQVzz/h, for the isotope's tabulated quadrupole moment Q (Stone, IAEA, INDC(NDS)-0833, 2021). A site's number counts its element's sites in the structure's order.", "Spin–orbit coupling is left out, which can move the gradients at and beside Sb. In our tests it moved some heavy elements' by next to nothing, and Bi's in Bi₂Se₃ by over half."], "caution": "Some of these results are doubtful; see the notes after them.", "values": {"sites": {"Ca": {"Vzz_1e21_V_per_m2": 0.98, "asymmetry": 0.37, "isotope": "43Ca", "quadrupole_coupling_size_MHz": 0.965, "highest_NQR_line_MHz": 0.204}, "Sc": {"Vzz_1e21_V_per_m2": 2.32, "asymmetry": 0.0, "isotope": "45Sc", "quadrupole_coupling_size_MHz": 12.3, "highest_NQR_line_MHz": 2.64}, "Rh1": {"Vzz_1e21_V_per_m2": -1.35, "asymmetry": 0.0}, "Rh2": {"Vzz_1e21_V_per_m2": 1.67, "asymmetry": 0.0}, "Rh3": {"Vzz_1e21_V_per_m2": 15.1, "asymmetry": 0.34}, "Sb1": {"Vzz_1e21_V_per_m2": 8.06, "asymmetry": 0.0, "Vzz_axis": "along c", "isotope": "121Sb", "quadrupole_coupling_size_MHz": 106, "highest_NQR_line_MHz": 31.8}, "Sb2": {"Vzz_1e21_V_per_m2": -9.97, "asymmetry": 0.54, "Vzz_axis": "along c (towards a neighbouring Rh)", "isotope": "121Sb", "quadrupole_coupling_size_MHz": 131, "highest_NQR_line_MHz": 37.4}}}, "structure": {"cell": {"a": 4.298, "c": 11.28}, "sites": [["Ca", "2g", 0, 0.5, 0.2585], ["Sc", "1a", 0, 0, 0], ["Rh", "1c", 0.5, 0.5, 0.5], ["Rh", "1d", 0, 0, 0.5], ["Rh", "2g", 0, 0.5, 0.8598], ["Sb", "1b", 0.5, 0.5, 0], ["Sb", "2g", 0, 0.5, 0.6327]], "relaxed_in": "r²SCAN", "starting_structure": "a calculated one from the Alexandria database"}, "ground_state": {"method": "r²SCAN", "program": "dft", "energy_above_hull_meV_per_atom": 50, "magnetic_order": "none"}, "notes_on_the_results": {"notes": ["By Löwdin's projections, Sb1's p orbital along the axis of Vzz holds 1.21 electrons, and the two across it 1.26 each on average; Sb2's p orbital along the axis of Vzz holds 1.19 electrons, and the two across it 1.17 each on average. These counts move charge from anions to cations, so they compare only between sites with like neighbours, and to about 0.03 electron. In our tests an imbalance of under 0.2 electron followed the gradient poorly.", "At Ca, Sc, Rh1, Rh2 and Rh3, a coarser mesh of k-points may change the gradient by up to a quarter, or by 0.04 × 10²¹ V/m² where it is small."]}, "run_times": {"this_property": ["r²SCAN single point with electric field gradients, 2 runs (10 atoms): 23 s (1,960 k-points) and 31 s (968 k-points) on 16 vCPUs.", "r²SCAN single point (10 atoms, 384 k-points): 79 s on 4 vCPUs (Intel Xeon).", "Together these used 20 vCPU-minutes."]}}